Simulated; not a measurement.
{"formula": "C6H8N10", "space_group": "P2_1/c", "property": "refractive index and optical absorption", "method": {"name": "r²SCAN+rVV10 by independent particles, moved to HSE06's gap, without excitons, local fields, phonons or spin–orbit coupling", "program": "dft", "known_error": "In our tests on three crystals of molecules or rare-gas atoms the refractive index was 6 to 9% too high, partly because their relaxed cells are denser than the measured ones."}, "notes": ["Local fields, which are strong in a molecule or a molecular ion, would lower the index most along its bonds, and can halve the birefringence.", "The onsets rest on HSE06's gap, which is too narrow in such crystals, and leave out excitons, which lower a real edge and so take back much of that error, or reverse it. In our two tests, that gap lay 0.3 and 0.4 eV above the measured edge of absorption.", "Coordinates of k are in the reciprocal axes of the conventional cell.", "The remaining notes are on the crystal's structure and ground state.", "In a crystal of molecules, the gap in r²SCAN+rVV10 was typically 35 to 45% narrower than by G₀W₀ in our tests."], "values": {"refractive_index_at_long_wavelengths": 1.79, "electronic_permittivity": 3.21, "refractive_index_at_589_nm": 1.84, "refractive_index_at_589_nm_by_polarisation": {"at 37° from c": 1.55, "along b": 1.91, "at 51° from a": 2.03}, "birefringence_at_long_wavelengths": 0.43, "birefringence_at_589_nm": 0.482, "abbe_number": 20, "onset_of_direct_absorption_at_1_per_μm_eV": 3.98, "onset_above_band_gap_eV": 0.12, "onset_of_direct_absorption_at_10_per_μm_eV": 4.07, "direct_absorption_at_589_nm_per_μm": 0, "efficiency_of_an_ideal_solar_cell_0.5_μm_thick_by_direct_absorption_percent": 0.0}, "structure": {"cell": {"a": 5.88, "b": 7.877, "c": 10.015, "beta": 103.52}, "sites": [["C", "4e", 0.0903, 0.0689, 0.0152], ["C", "4e", 0.2089, 0.1697, 0.4727], ["C", "4e", 0.4224, 0.1736, 0.1487], ["H", "4e", 0.0572, 0.0267, 0.3098], ["H", "4e", 0.3165, 0.5543, 0.9091], ["H", "4e", 0.2901, 0.7469, 0.7039], ["H", "4e", 0.3884, 0.546, 0.1899], ["N", "4e", 0.0487, 0.2058, 0.936], ["N", "4e", 0.1772, 0.0261, 0.4], ["N", "4e", 0.273, 0.0409, 0.1186], ["N", "4e", 0.3948, 0.1781, 0.5804], ["N", "4e", 0.3919, 0.6534, 0.2465]], "relaxed_in": "r²SCAN+rVV10", "starting_structure": "a measured one from the Crystallography Open Database"}, "ground_state": {"method": "r²SCAN+rVV10", "program": "dft", "energy_above_hull_meV_per_atom": 41, "magnetic_order": "none"}, "notes_on_the_results": {"notes": ["Every transition is moved up by 0.90 eV, which makes the least direct gap 3.98 eV, as in HSE06. The band gap in HSE06 is 3.86 eV, and without phonons nothing is absorbed between the two.", "The transition across r²SCAN+rVV10's least direct gap, at a point near k = (0.48, 0, 0.14), is weak: its Kane energy 2|p|²/m is 0.22 eV, as a mean over polarisations. The first transition at that point whose mean Kane energy is 1 eV or more lies 2.12 eV higher. But absorption is strong just above that gap, so the transition across the least direct gap doesn't describe the edge.", "Some polarisation reaches 1 per μm at 3.98 eV, and at 4.09 eV all of them do, a spread of 0.12 eV. The first polarisation lies at 36° from c and the last at 23° from a, 90° apart.", "Up to 11 eV, the mean ε₂, smoothed by 0.1 eV, has peaks of 2.5 at 4.5 eV and 10 at 6.3 eV.", "The remaining notes are on the crystal's structure and ground state.", "Its volume ends 5% smaller than in the measured structure from which it began. The calculation leaves out thermal and zero-point expansion."]}, "run_times": {"this_property": ["HSE06 single point with band energies (48 atoms, 24 k-points, bands at 5 k-points): 39 s on 16 vCPUs (AMD EPYC).", "r²SCAN+rVV10 single point with independent-particle optics (48 atoms, 36 k-points, 194 bands, k·p interpolation between the k-points): 23 s on 16 vCPUs (AMD EPYC).", "r²SCAN+rVV10 single point with independent-particle optics (48 atoms, 36 k-points, 1 k-point for the optics, 67 empty bands): 19 s on 16 vCPUs (AMD EPYC).", "Together these used 22 vCPU-minutes."]}}